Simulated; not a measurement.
{"formula": "Ti5Pt4Au", "space_group": "P4/mmm", "property": "orbital make-up of the electronic states", "method": {"name": "r²SCAN, with Löwdin's projections of the states", "program": "our DFT code", "known_error": "In our tests on 61 crystals, our DFT code and VASP agreed within 0.05 eV on a centre and 1 point on a share nine times in ten, but another choice of orbitals often changes a share by 10 to 60% of itself, and typically moves a centre by 0.1 eV, or by 0.3 for an early metal's d and 0.7 for a metal's p."}, "notes": ["Our DFT code projects the states on free atoms' orbitals, made orthogonal by Löwdin's method, and our own script averages over energy, so counts and shares are approximate.", "A shell's centre is the mean energy of the middle 80% of its filled states, over all its element's atoms, and its marks are the means around their 10% and 90% points. Its count includes its share of the bonds, so a formally empty shell has one too.", "Energies are from the Fermi level, and states are counted down to −12 eV, or −17 for Ti 3d. A shell may have gaps between its marks, so its centre is a mean and needn't be a level. Weight in a distant band can pull a mark far out, and the centre too.", "Densities of states are of both spins, and are converged to about 5%, except beside narrow peaks and in dips. Those at the Fermi level are averaged over about 0.1 eV, so beside a steep edge they take in its tail.", "The rest of the states lies in shells that aren't named, such as most elements' outer s, or in no orbital, as between the atoms. Most metals' empty p shells aren't projected on, so their neighbours' counts and shares take in part of that weight.", "These states are calculated without spin–orbit coupling, which would split Au 5d and Pt 5d.", "The remaining notes are on the crystal's structure and ground state.", "r²SCAN can give a metal moments that are too large, or that the real one lacks, and can choose the wrong order."], "caution": "The crystal's structure or ground state is in some doubt; see the notes after the results.", "structure": {"cell": {"a": 2.829, "c": 19.555}, "sites": [["Ti", "1a", 0, 0, 0], ["Ti", "2g", 0, 0, 0.1975], ["Ti", "2g", 0, 0, 0.3941], ["Pt", "2h", 0.5, 0.5, 0.0985], ["Pt", "2h", 0.5, 0.5, 0.2964], ["Au", "1d", 0.5, 0.5, 0.5]], "relaxed_in": "r²SCAN", "starting_structure": "a calculated one from the Alexandria database"}, "values": {"filled_shells": {"Ti 3d": {"electrons_per_atom": 2.9, "centre_eV": -2.08, "lower_mark_eV": -5.5, "upper_mark_eV": -0.3}, "Pt 5d": {"electrons_per_atom": 8.9, "centre_eV": -4.21, "lower_mark_eV": -5.8, "upper_mark_eV": -2.3}, "Au 5d": {"electrons_per_atom": 9.6, "centre_eV": -5.3, "lower_mark_eV": -6.6, "upper_mark_eV": -3.5}}, "states_at_the_fermi_level_per_eV_per_atom": 0.63, "mean_states_per_eV_per_atom_in_ranges_from_the_fermi_level": {"−1.5 to 0 eV": 0.76, "−0.3 to 0 eV": 0.65, "0 to 0.3 eV": 0.62, "0 to 1.5 eV": 1.01}, "shares_at_the_fermi_level_percent": {"Ti 3d": 71, "Pt 5d": 14, "Au 5d": 3, "the rest": 12}, "states_at_the_fermi_level_per_eV_per_atom_of_its_element": {"Ti 3d": 0.89, "Pt 5d": 0.23, "Au 5d": 0.16}}, "ground_state": {"method": "r²SCAN", "program": "our DFT code", "energy_above_hull_meV_per_atom": 27, "magnetic_order": "antiferromagnetic", "kind_of_order_is_decided_in_this_method": false}, "notes_on_the_results": {"notes": ["Within 1.5 eV of the Fermi level the density of states, per eV and atom and averaged over about 0.1 eV, is highest (1.31) at +1.10 eV. Within 1.5 eV of the Fermi level it is lowest (0.57) at the lower end of that range.", "The remaining notes are on the crystal's structure and ground state.", "The magnetic order is undecided, since the lowest states are too close to rank with confidence."]}, "run_times": {"this_property": ["Our DFT code, r²SCAN single point with density of states (20 atoms, 507 k-points, 1,587-point k-mesh for the density of states, spin-polarised): 2.7 min on 16 vCPUs (Intel Xeon)."]}}